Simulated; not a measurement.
{"formula": "Ca3PN", "space_group": "Pm-3m", "property": "surface energy and band edges", "of": {"face": "(1 0 0)", "terminations": ["CaP, with Ca2N at 2.35 Å beneath it as cut", "Ca2N, with CaP at 2.35 Å beneath it as cut"]}, "method": {"name": "r²SCAN on a slab", "program": "dft"}, "notes": ["The cut breaks 18.1 Ca–P (3.32 Å) and 4.5 Ca–N (2.35 Å) bonds per nm², for the two new faces together.", "The slab's two sides differ, so its energy and stress are their means, and any pair of numbers is in the order of the terminations.", "The slab is bare and stoichiometric. A learned potential (PET-OMat) chose its cut.", "The remaining notes are on the crystal's structure and ground state.", "A real form can lie above another if it is made at high pressure or temperature. DFT can also misrank two forms, as r²SCAN puts rutile above anatase, and hcp Co above bcc.", "The gap in r²SCAN is typically 20 to 30% too narrow, by our tests."], "caution": "Some of these results are doubtful; see the notes after them.", "structure": {"cell": {"a": 4.699}, "sites": [["Ca", "3c", 0, 0.5, 0.5], ["P", "1a", 0, 0, 0], ["N", "1b", 0.5, 0.5, 0.5]], "relaxed_in": "r²SCAN", "starting_structure": "a calculated one from the Materials Project", "slab": {"atoms": 25, "thickness_A": 23.5, "surface_cell": {"a": 4.7, "b": 4.7, "gamma": 90.0}}}, "values": {"mean_surface_energy_J_per_m2": null, "ionisation_energy_eV": null, "electron_affinity_eV": null}, "ground_state": {"method": "r²SCAN", "program": "dft", "energy_above_hull_meV_per_atom": 28, "magnetic_order": "none"}, "notes_on_the_results": {"notes": ["As cut, the slab has an electric field inside, from a polar cut or from charge that passes between its sides, and it wasn't relaxed. Another termination of this face needn't have one. Such a field tilts a slab's levels, and makes its energy depend on its thickness. So its figures are unreliable, and none is given as a value.", "The remaining notes are on the crystal's structure and ground state.", "The crystal lies 28 meV per atom above another structure of this formula, one built by analogy with a form of Ca₃AsN, in space group Pnma."], "on_the_method": {"known_error": "None applies, since it gives no value."}}, "run_times": {"this_property": ["The learned potential PET-OMat, first guess at the structure, which DFT may not use (5 atoms): 8 s on 4 vCPUs (AMD EPYC).", "The learned potential PET-OMat, screening and relaxations of candidate slabs, 3 runs (at most 128 atoms): from 46 s (1 face) to 2.3 min (7 faces) on 16 vCPUs, summing to 4.1 min.", "r²SCAN relaxation in a fixed cell (25 atoms, 12 k-points, cell with vacuum, 5 steps): 52 s on 4 vCPUs (Intel Xeon 6975P-C).", "r²SCAN single point, 3 runs: from 10 s (5 atoms, 330 k-points) to 1.7 min (25 atoms, 30 k-points, cell with vacuum) on 4 vCPUs (Intel Xeon), summing to 2.2 min.", "r²SCAN relaxation in a fixed cell, 11 runs (cell with vacuum): from 20 s (30 atoms, 8 k-points, 5 steps) to 4.9 min (90 atoms, 16 k-points, 7 steps) on 16 vCPUs (AMD EPYC), summing to 16 min.", "r²SCAN single point, 14 runs: from 21 s (30 atoms, 18 k-points, cell with vacuum) to 4.5 min (90 atoms, 36 k-points, cell with vacuum) on 16 vCPUs (AMD EPYC), summing to 21 min.", "r²SCAN single point, 10 runs: from 6 s (5 atoms, 150 k-points) to 56 s (30 atoms, 18 k-points, cell with vacuum) on 4 vCPUs (AMD EPYC), summing to 3.9 min.", "r²SCAN single point with band energies, 5 runs (cell with vacuum): from 55 s (35 atoms, 30 k-points, bands at 22 k-points) to 5.6 min (90 atoms, 36 k-points, bands at 13 k-points) on 16 vCPUs (AMD EPYC), summing to 13 min.", "r²SCAN single point with band energies, 2 runs (5 atoms, bands at 1 k-point): 5 s (128 k-points) and 5 s (5×5×5 k-mesh) on 4 vCPUs (AMD EPYC).", "HSE06 single point (5 atoms, 128 k-points): 7 s on 16 vCPUs (AMD EPYC).", "HSE06 single point (30 atoms, 10 k-points, cell with vacuum): 1.7 min on 16 vCPUs (AMD EPYC).", "Together these used 15 vCPU-hours.", "These runs were for 6 cuts of its faces together."]}}